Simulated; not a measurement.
{"formula": "Mn4ZnC2As", "space_group": "P-6m2", "property": "altermagnetism and spin splitting", "method": {"name": "r²SCAN", "program": "dft", "known_error": "Its classing of a given order agreed with a second analysis for all 137 antiferromagnets in our tests, so it is as sure as the calculated order and structure."}, "notes": ["The remaining notes are on the crystal's structure and ground state.", "r²SCAN can give a metal moments that are too large, or that the real one lacks, and can choose the wrong order."], "caution": "The crystal's structure or ground state is in some doubt; see the notes after the results.", "values": {"is_altermagnet": false, "largest_spin_moment_within_a_sphere_μB": 2.32, "best_other_order_less_best_altermagnet_meV_per_magnetic_atom": -25}, "structure": {"cell": {"a": 2.986, "c": 11.757}, "sites": [["Mn", "2g", 0, 0, 0.348], ["Mn", "2h", "1/3", "2/3", 0.1749], ["Zn", "1a", 0, 0, 0], ["C", "2i", "2/3", "1/3", 0.2524], ["As", "1d", "1/3", "2/3", 0.5]], "relaxed_in": "r²SCAN", "starting_structure": "a calculated one from the Open Quantum Materials Database"}, "ground_state": {"method": "r²SCAN", "program": "dft", "energy_above_hull_meV_per_atom": 148, "magnetic_order": "antiferromagnetic", "kind_of_order_is_decided_in_this_method": false}, "notes_on_the_results": {"notes": ["In the calculated order, spins are opposed in all of the Mn1–Mn2 pairs at 2.67 Å and in none of the Mn1–Mn1 pairs at 2.99 Å. An element's sites are numbered as they come in the structure. The real crystal's pattern can be another.", "It isn't an altermagnet, since a translation takes one spin's atoms to the other's, which makes the two spins' bands the same at every k-point. Of the orders that were searched, the best altermagnet lies 25 meV per Mn higher. That compares the best order of each sort on the structure and k-points of the search's rougher runs, and so leaves out what each gains by relaxing.", "The remaining notes are on the crystal's structure and ground state.", "The magnetic order is undecided, since the lowest states are too close to rank with confidence.", "Against the structure on which the magnetic orders were first compared, the lowest one's relaxation strains the crystal by up to 2.0% and shifts atoms by up to 0.04 Å."]}}